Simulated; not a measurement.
{"conductor": "Nb (bcc)", "space_group": "Im-3m (229)", "shape": "a free-standing wire along [111]", "atoms_in_the_bare_cut's_repeat": "Nb19", "nominal_diameter_nm_at_r²SCAN's_lattice": 1.24, "series": ["The wires of Nb (bcc) along [111]", "Conductors' bare wires of about 1.25 nm in diameter"], "about": "The ballistic conductance counts the channels that are open along the current, with the atoms at rest. It's the most that this perfect periodic structure could pass, with ideal contacts, and isn't a resistivity: a real line conducts far less once it's longer than a mean free path, and roughness can scatter its surface's states most.", "method": "Plane-wave PAW DFT in VASP, in r²SCAN, PBEsol, RPBE and PBEsol+SOC, at 450 eV, with the datasets Nb_pv, about 11 Å of vacuum and no dipole correction. The structure is r²SCAN's, and in PBEsol and RPBE it's scaled evenly to that method's own bulk volume, without being relaxed again. PBEsol+SOC adds spin–orbit coupling to PBEsol's converged potential, without further self-consistency. The self-consistent run, which gives the work function, has a Gaussian smearing of 0.06 eV, and k-points that span 60 Å or more. In its fixed potential we took the bands and their slopes at 66 k-points in r²SCAN, on a mesh that is 3 times as fine near the Fermi level. Our own script then continued each level linearly across its cell of that mesh, found the chemical potential at 300 K, and averaged the number of open channels over the electrons' energies. The bulk's values are calculated likewise, along the same direction. The nominal diameter and cross-section are those of a cylinder that holds the conductor's atoms at the bulk's mean volume for an atom. The excess energy is at 0 K, over as much of the bulk crystal as its atoms make. 1 fΩ m² is 10⁻¹⁵ Ω m², and one quantum is 77.5 µS.", "structure_found_by": "Of the round cuts of about this diameter through the crystal, we took the one that breaks the fewest bonds for its girth, by a count of bonds and not by DFT. It keeps r²SCAN's bulk lattice along its axis, in the shortest repeat. PBEsol relaxed all its atoms, both as cut and from a shaken start with no symmetry. The shaken one ended no lower, to within 7 meV, so r²SCAN then relaxed the other. Longer repeats and other packings weren't searched, so it needn't be the lowest form, and a real wire might reconstruct or break up. r²SCAN's relaxation has 0.1 eV of smearing, and k-points that span 40 Å or more. With those it also tried a start with parallel moments and one with mixed signs. The cell is 0.069 eV lower with moments, so it was relaxed again with them, and the other methods start from those. Each method's final run also started from larger moments, whose state is taken, with no further relaxation, if it's over 3 meV lower. r²SCAN was also searched again with its final run's settings, from parallel and mixed moments, and the lowest settled state is taken if it's over 3 meV lower, in that method alone and with no further relaxation. Another magnetic order may be lower still.", "tests": "Our sums gave free electrons' exact conductance within 1% in one, two and three dimensions, but they can miscount at a node or a small gap, usually upwards, unless the mesh there is very fine. Several metals' bulk conductances are within about 1% of those that a second code, our DFT code, gave by another method, and CoSi's and CuAl2's within 3%. A finer mesh moved most tested bulks' by at most about 1%. In six wires, of Cu, Ru, Mo, NiAl, CoSi and NbAs, a cutoff of 600 eV, 5 Å more vacuum or denser k-points in the self-consistent run moved r²SCAN's conductance by at most 1.3%, its excess energy by 0.2% and its work function by 0.09 eV (2%). Two other settings matter more. ", "lab_check": "The conductance hasn't been checked against measurements. The work functions missed our check, on 24 clean faces of ten elements, in films of 1.5 nm or more, against Derry, Kern and Worth's recommended values (as arXiv:1902.07811 quotes them). On average r²SCAN's were 0.28 eV (5.9%) off, PBEsol's 0.20 eV (4.2%) and RPBE's 0.41 eV (8.7%), mostly too low, where our mark was 5%. Their changes between faces were 38 to 43% off, against a mark of 35%, though about 89% had the right sign.", "doubts": ["Some of these results are doubtful; see the notes after them."], "results": {"r²SCAN": {"ballistic_conductance_along": {"[111]": {"in_quanta_of_2e2_over_h": 14.8, "per_area_of_the_cross_section_per_fOhm_m2": 0.948, "the_bulk's_per_fOhm_m2": 1.85, "over_the_bulk's": 0.513, "quanta_with_the_chemical_potential_shifted_by_eV": {"-0.2": 17.1, "-0.1": 15.7, "+0.1": 15.1, "+0.2": 14.8}, "percent_in_the_up_spin": 51, "conductivity_over_the_bulk's_if_all_states_had_one_lifetime": 0.39}}, "density_of_states_at_the_chemical_potential_per_eV_and_atom_of_the_conductor": 1.04, "the_bulk's_density_of_states": 1.43, "work_function_eV": 4.1, "excess_energy_eV_per_atom": 0.847, "excess_energy_per_nominal_surface_J_m2": 2.3, "moments_in_the_atoms'_spheres_muB": {"least": -0.13, "most": 0.32, "sum": 1.73}}, "PBEsol": {"lengths_scaled_by": 0.9894, "ballistic_conductance_along": {"[111]": {"in_quanta_of_2e2_over_h": 14.8, "per_area_of_the_cross_section_per_fOhm_m2": 0.972, "the_bulk's_per_fOhm_m2": 1.92, "over_the_bulk's": 0.507, "quanta_with_the_chemical_potential_shifted_by_eV": {"-0.2": 16.9, "-0.1": 16.5, "+0.1": 15.4, "+0.2": 15.9}, "conductivity_over_the_bulk's_if_all_states_had_one_lifetime": 0.317}}, "density_of_states_at_the_chemical_potential_per_eV_and_atom_of_the_conductor": 1.25, "the_bulk's_density_of_states": 1.44, "work_function_eV": 4.17, "excess_energy_eV_per_atom": 0.875, "excess_energy_per_nominal_surface_J_m2": 2.43, "moments_in_the_atoms'_spheres_muB": "none"}, "RPBE": {"lengths_scaled_by": 1.0061, "ballistic_conductance_along": {"[111]": {"in_quanta_of_2e2_over_h": 14.1, "per_area_of_the_cross_section_per_fOhm_m2": 0.894, "the_bulk's_per_fOhm_m2": 1.84, "over_the_bulk's": 0.487, "quanta_with_the_chemical_potential_shifted_by_eV": {"-0.2": 16.7, "-0.1": 16.9, "+0.1": 15.0, "+0.2": 15.7}, "conductivity_over_the_bulk's_if_all_states_had_one_lifetime": 0.307}}, "density_of_states_at_the_chemical_potential_per_eV_and_atom_of_the_conductor": 1.32, "the_bulk's_density_of_states": 1.55, "work_function_eV": 3.93, "excess_energy_eV_per_atom": 0.75, "excess_energy_per_nominal_surface_J_m2": 2.01, "moments_in_the_atoms'_spheres_muB": "none"}, "PBEsol+SOC": {"lengths_scaled_by": 0.9894, "ballistic_conductance_along": {"[111]": {"in_quanta_of_2e2_over_h": 14.9, "per_area_of_the_cross_section_per_fOhm_m2": 0.974, "the_bulk's_per_fOhm_m2": 1.92, "over_the_bulk's": 0.508, "quanta_with_the_chemical_potential_shifted_by_eV": {"-0.2": 16.8, "-0.1": 16.4, "+0.1": 15.2, "+0.2": 15.1}, "conductivity_over_the_bulk's_if_all_states_had_one_lifetime": 0.311}}, "density_of_states_at_the_chemical_potential_per_eV_and_atom_of_the_conductor": 1.25, "the_bulk's_density_of_states": 1.45}}, "agreement_on_the_conductance_per_area": {"[111]": {"range_across_methods_as_percent_of_their_mean": 8, "it_is": "below the bulk's in every method"}}, "inside_the_wire": {"about": "In r²SCAN. The shares of the conductance along [111] weigh each state by its projections on the atoms' spheres, which favour d orbitals.", "a_bond_joins_atoms_of_the_ideal_cut_within_A": 3.45, "percent_of_the_bulk's_bonds_lost": 23, "mean_change_in_a_bond's_length_percent": -2.1, "widest_distance_across_between_nuclei_A": 10.3, "percent_of_atoms_that_lost_a_bond": 63, "percent_of_the_conductance_on_those": 75}, "structure_in_r²SCAN": {"repeat_A": [[2.8751, 0.0, 0.0]], "currents'_directions": {"[111]": [1.0, 0.0, 0.0]}, "atoms_A": [["Nb", 0.0, 5.45, 9.44], ["Nb", 1.887, 6.779, 11.742], ["Nb", 0.988, 8.108, 9.44], ["Nb", 0.988, 4.121, 11.742], ["Nb", 1.887, 2.792, 9.44], ["Nb", 0.988, 4.121, 7.138], ["Nb", 1.887, 6.779, 7.138], ["Nb", 0.0, 9.448, 11.748], ["Nb", 0.0, 5.45, 14.056], ["Nb", 0.0, 9.448, 7.132], ["Nb", 0.0, 1.452, 11.748], ["Nb", 0.0, 5.45, 4.824], ["Nb", 0.0, 1.452, 7.132], ["Nb", 0.861, 8.031, 13.91], ["Nb", 2.014, 10.612, 9.44], ["Nb", 2.014, 2.869, 13.91], ["Nb", 0.861, 0.288, 9.44], ["Nb", 2.014, 2.869, 4.97], ["Nb", 0.861, 8.031, 4.97]], "their_moments_muB": [-0.12, 0.02, 0.02, 0.02, 0.02, 0.02, 0.02, -0.01, -0.01, -0.01, -0.01, -0.01, -0.01, 0.33, 0.33, 0.33, 0.33, 0.33, 0.33]}, "notes_on_the_results": {"doubts": ["It has moments in r²SCAN, unlike the bulk in these runs. r²SCAN tends to overestimate a metal's moments, so they may be too large or spurious.", "The methods differ by over half on the largest moment, which is part of their spread."]}, "run_times": ["r²SCAN relaxation of a bulk crystal, in VASP, 2 runs (1 atoms): 17 to 34 s each on 16 vCPUs (AMD EPYC).", "r²SCAN bands of a bulk crystal, in VASP (1 atoms): 292 s on 16 vCPUs (Intel Xeon).", "PBEsol relaxation of a bulk crystal, in VASP, 2 runs (1 atoms): 4 to 11 s each on 16 vCPUs (AMD EPYC).", "PBEsol bands of a bulk crystal, in VASP (1 atoms): 96 s on 16 vCPUs (AMD EPYC).", "RPBE relaxation of a bulk crystal, in VASP, 2 runs (1 atoms): 6 to 15 s each on 16 vCPUs (AMD EPYC, Intel Xeon).", "RPBE bands of a bulk crystal, in VASP (1 atoms): 129 s on 16 vCPUs (AMD EPYC).", "PBEsol bands with spin–orbit coupling of a bulk crystal, in VASP (1 atoms): 426 s on 16 vCPUs (AMD EPYC).", "PBEsol relaxation of a wire, in VASP, 2 runs (19 atoms): 331 to 881 s each on 32 vCPUs (AMD EPYC, Intel Xeon).", "r²SCAN relaxation of a wire, in VASP, 2 runs (19 atoms): 419 to 895 s each on 32 vCPUs (AMD EPYC, Intel Xeon).", "r²SCAN single point of a wire, in VASP, 5 runs (19 atoms): 503 to 2,218 s each on 32 vCPUs (AMD EPYC, Intel Xeon).", "r²SCAN bands of a wire, in VASP (19 atoms): 5,400 s on 32 vCPUs (AMD EPYC).", "r²SCAN single point of a bulk crystal, in VASP (1 atoms): 39 s on 16 vCPUs (AMD EPYC).", "PBEsol bands of a wire, in VASP (19 atoms): 2,526 s on 32 vCPUs (AMD EPYC).", "PBEsol single point of a wire, in VASP (19 atoms): 336 s on 32 vCPUs (AMD EPYC).", "PBEsol single point of a bulk crystal, in VASP (1 atoms): 15 s on 16 vCPUs (AMD EPYC).", "RPBE bands of a wire, in VASP (19 atoms): 1,604 s on 32 vCPUs (Intel Xeon).", "RPBE single point of a wire, in VASP (19 atoms): 448 s on 32 vCPUs (AMD EPYC).", "RPBE single point of a bulk crystal, in VASP (1 atoms): 20 s on 16 vCPUs (AMD EPYC).", "PBEsol bands with spin–orbit coupling of a wire, in VASP (19 atoms): 3,700 s on 32 vCPUs (Intel Xeon)."]}